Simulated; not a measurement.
{"formula": "Tl3La2YSe6", "space_group": "C2/m", "property": "Bader charges", "method": {"name": "r²SCAN+rVV10, with Bader's analysis of the density", "program": "our DFT code", "known_error": "In our tests on over 100 crystals, our DFT code's and VASP's mean charges of an element differed by 0.01 e in the median, and by about 0.3 e at most, in perchlorates, where our DFT code's match a calculation with all the electrons."}, "notes": ["A Bader charge is not an oxidation state: in a salt it's usually smaller, and in an alloy it also counts how the atoms share the space.", "Our own script averages the atoms' charges, and gives any maximum of the density on a bond between two like atoms of a non-metal or metalloid to those atoms.", "The values leave out spin–orbit coupling.", "The remaining notes are on the crystal's structure and ground state.", "The gap in r²SCAN+rVV10 is typically 20 to 30% too narrow, by our tests."], "values": {"mean_charges_e": {"Tl": 0.56, "La": 1.83, "Y": 1.95, "Se": -1.22}, "mean_basin_volumes_Å3": {"Tl": 31.6, "La": 22.1, "Y": 15.6, "Se": 35.5}}, "structure": {"cell": {"a": 7.461, "b": 12.91, "c": 8.027, "beta": 108.02}, "sites": [["Tl", "2a", 0, 0, 0], ["Tl", "4g", 0, 0.3316, 0], ["La", "4h", 0, 0.1665, 0.5], ["Y", "2d", 0, 0.5, 0.5], ["Se", "4i", 0.2504, 0, 0.7144], ["Se", "8j", 0.2308, 0.3395, 0.7108]], "relaxed_in": "r²SCAN+rVV10", "starting_structure": "a calculated one from the Alexandria database"}, "ground_state": {"method": "r²SCAN+rVV10", "program": "our DFT code", "energy_above_hull_meV_per_atom": 5, "magnetic_order": "none"}, "run_times": {"this_property": ["Our DFT code, r²SCAN+rVV10 single point with Bader charges (12 atoms, 5×5×5 k-mesh): 22 s on 16 vCPUs (Intel Xeon)."]}}